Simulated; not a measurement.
{"formula": "AgCuHgGeSe4", "space_group": "I-4", "property": "Raman spectrum", "method": {"name": "harmonic modes at Γ, from force constants by displacements in r²SCAN+rVV10", "program": "The DFT code, with our own scripts for the modes and their symmetries", "known_error": "In our tests on 8 metals, half of 23 measured Raman lines were met within 2.1%, but three were 13 to 15% off."}, "notes": ["Only a few kinds of bond are examined in naming a mode's motion, so it may also stretch others.", "The lines' areas aren't calculated.", "The k-points can move a metal's low modes far: in our tests a denser mesh raised one by half in one metal, and made a large imaginary one real in another.", "The values leave out spin–orbit coupling.", "The remaining notes are on the crystal's structure and ground state.", "r²SCAN+rVV10 puts Cu's and Ag's filled d levels too high, so such a compound's gap is typically 0.6 to 1.1 eV too narrow, and can close."], "caution": "Some of these results are doubtful; see the notes after them.", "values": {"lines_allowed_by_symmetry": 15, "strongest_line_cm-1": null, "strongest_line_percent_of_area": null, "strongest_line_efficiency_1e-9_per_cm_per_sr": null, "total_efficiency_1e-9_per_cm_per_sr": null, "lines": [{"frequency_cm-1": 20, "symmetry": "E", "kinetic_energy_and_motion": "Hg 42%, Se 25%, Ag 25%"}, {"frequency_cm-1": 41, "symmetry": "B", "kinetic_energy_and_motion": "Ag 56%, Se 17%, Cu 16%"}, {"frequency_cm-1": 42, "symmetry": "B", "kinetic_energy_and_motion": "Hg 51%, Se 21%, Ge 17%"}, {"frequency_cm-1": 73, "symmetry": "E", "kinetic_energy_and_motion": "Se 32%, Ag 23%, Cu 20%"}, {"frequency_cm-1": 120, "symmetry": "E", "kinetic_energy_and_motion": "Se 34%, Cu 24%, Hg 22%"}, {"frequency_cm-1": 131, "symmetry": "B", "kinetic_energy_and_motion": "Cu 40%, Se 30%, Ag 25%"}, {"frequency_cm-1": 160, "symmetry": "A", "kinetic_energy_and_motion": "Se 100%"}, {"frequency_cm-1": 162, "symmetry": "E", "kinetic_energy_and_motion": "Se 69%, Ag 23%"}, {"frequency_cm-1": 163, "symmetry": "B", "kinetic_energy_and_motion": "Se 81%"}, {"frequency_cm-1": 171, "symmetry": "A", "kinetic_energy_and_motion": "Se 100%"}, {"frequency_cm-1": 190, "symmetry": "E", "kinetic_energy_and_motion": "Se 55%, Cu 39%; stretches Cu–Se"}, {"frequency_cm-1": 195, "symmetry": "A", "kinetic_energy_and_motion": "Se 100%"}, {"frequency_cm-1": 205, "symmetry": "B", "kinetic_energy_and_motion": "Se 70%, Cu 26%; stretches Cu–Se"}, {"frequency_cm-1": 247, "symmetry": "E", "kinetic_energy_and_motion": "Ge 57%, Se 42%; stretches Ge–Se"}, {"frequency_cm-1": 265, "symmetry": "B", "kinetic_energy_and_motion": "Ge 60%, Se 39%; stretches Ge–Se"}], "optical_modes_by_where_symmetry_allows_them": {"Raman": "3A", "Raman and infrared": "6B + 6E"}}, "structure": {"cell": {"a": 5.894, "c": 11.236}, "sites": [["Ag", "2a", 0, 0, 0], ["Cu", "2b", 0, 0, 0.5], ["Hg", "2c", 0, 0.5, 0.25], ["Ge", "2d", 0, 0.5, 0.75], ["Se", "8g", 0.2117, 0.2559, 0.6209]], "relaxed_in": "r²SCAN+rVV10", "starting_structure": "a calculated one from the Open Quantum Materials Database"}, "ground_state": {"method": "r²SCAN+rVV10", "program": "dft", "energy_above_hull_meV_per_atom": 12, "magnetic_order": "none"}, "notes_on_the_results": {"notes": ["In r²SCAN+rVV10 the crystal has no gap, so any laser would be in resonance.", "A separate calculation of its harmonic spectrum, by frozen waves, found no imaginary mode at its own wavevectors."]}, "run_times": {"this_property": ["r²SCAN+rVV10 finite-difference Γ-point phonons with their ground state (8 atoms, 432 k-points): 6.3 min on 16 vCPUs (AMD EPYC)."]}}